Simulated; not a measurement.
{"formula": "SrV3O7", "space_group": "Pnma", "property": "infrared spectrum", "method": {"name": "PBEsol+U (U = 2.4 eV on V), from the harmonic vibrations at Γ and the Born charges", "program": "dft", "known_error": "In our tests of r²SCAN on 200 measured infrared and Raman lines of 41 crystals, half of the frequencies were within 1.6% and nine in ten within 7%, soft ones worst, but no intensity was compared with a measurement; none of those tests was in PBEsol+U."}, "notes": ["By symmetry, the optical modes are 18Ag + 15B1g + 18B2g + 15B3g, seen in Raman spectra alone; 17B1u + 14B2u + 17B3u, seen in infrared spectra alone; and 15Au, seen in neither.", "The lines are at their harmonic, transverse frequencies. Stability away from Γ wasn't calculated. Only some are described one by one, mostly the strongest. Intensities are areas, averaged over directions and for a mole of the formula as it's written. A relative one has the largest as 100, and is null where symmetry forbids the line. Brackets give the direction of the field that is absorbed. Only the main shares of the kinetic energy are given. A line with no motion named may still stretch bonds.", "The remaining notes are on the crystal's structure and ground state.", "r²SCAN+U can choose the wrong magnetic order, or give one to a crystal that really has none.", "A U can give moments to a compound with one d electron that really has none, as it does the metal SrVO₃, and VO₂, whose ions really pair."], "values": {"infrared_active_lines": 48, "strongest_line_cm-1": 543, "its_intensity_km_per_mol": 2224, "total_intensity_km_per_mol": 6988, "highest_polar_longitudinal_frequency_cm-1": 1052, "lines": [{"frequency_cm-1": 46, "symmetry": "B3g", "relative_intensity": null, "raman_active": true, "kinetic_energy": "V 36%, Sr 33%, O 31%"}, {"frequency_cm-1": 152, "symmetry": "B3u (∥ a)", "relative_intensity": 6, "raman_active": false, "kinetic_energy": "Sr 55%, O 34%"}, {"frequency_cm-1": 378, "symmetry": "B2u (∥ b)", "relative_intensity": 8, "raman_active": false, "kinetic_energy": "O 51%, V 48%"}, {"frequency_cm-1": 464, "symmetry": "B2u (∥ b)", "relative_intensity": 14, "raman_active": false, "kinetic_energy": "O 53%, V 47%"}, {"frequency_cm-1": 488, "symmetry": "B3u (∥ a)", "relative_intensity": 8, "raman_active": false, "kinetic_energy": "O 77%, V 23%"}, {"frequency_cm-1": 543, "symmetry": "B1u (∥ c)", "relative_intensity": 100, "raman_active": false, "kinetic_energy": "O 69%, V 31%"}, {"frequency_cm-1": 553, "symmetry": "B2u (∥ b)", "relative_intensity": 70, "raman_active": false, "kinetic_energy": "O 59%, V 41%"}, {"frequency_cm-1": 956, "symmetry": "B2u (∥ b)", "relative_intensity": 12, "raman_active": false, "kinetic_energy": "O 76%, V 24%", "motion": "stretches V–O"}, {"frequency_cm-1": 978, "symmetry": "B3u (∥ a)", "relative_intensity": 68, "raman_active": false, "kinetic_energy": "O 75%, V 25%", "motion": "stretches V–O"}, {"frequency_cm-1": 1047, "symmetry": "B1u (∥ c)", "relative_intensity": 0, "raman_active": false, "kinetic_energy": "O 75%, V 25%", "motion": "stretches V–O"}], "all_absorbing_lines_cm-1": [86, 95, 97, 119, 133, 150, 152, 154, 162, 171, 175, 190, 193, 196, 211, 257, 259, 266, 273, 277, 290, 307, 316, 327, 371, 378, 391, 418, 425, 445, 464, 486, 488, 511, 534, 543, 553, 573, 573, 644, 648, 673, 699, 947, 947, 956, 978, 1047], "their_relative_intensities": [1, 0, 0, 1, 1, 2, 6, 1, 0, 0, 0, 0, 0, 1, 1, 0, 3, 0, 0, 1, 0, 0, 0, 0, 0, 8, 0, 0, 0, 0, 14, 0, 8, 0, 3, 100, 70, 1, 0, 4, 0, 0, 1, 5, 1, 12, 68, 0]}, "structure": {"cell": {"a": 10.918, "b": 10.471, "c": 5.28}, "sites": [["Sr", "4c", 0.0726, 0.25, 0.2207], ["V", "4c", 0.293, 0.25, 0.7261], ["V", "8d", 0.1897, 0.5177, 0.7312], ["O", "4c", 0.4417, 0.25, 0.7178], ["O", "8d", 0.0455, 0.5516, 0.7415], ["O", "8d", 0.2273, 0.1201, 0.4923], ["O", "8d", 0.2315, 0.1203, 0.9653]], "relaxed_in": "r²SCAN+U (U = 1 eV on V)", "starting_structure": "a calculated one from the Materials Project"}, "ground_state": {"method": "r²SCAN+U", "program": "dft", "energy_above_hull_meV_per_atom": 10, "magnetic_order": "antiferromagnetic"}, "notes_on_the_results": {"notes": ["Perturbation theory here doesn't take r²SCAN+U with spin, so the crystal was relaxed again in PBEsol+U, with a U of 2.4 eV on V. These results are for that crystal, and the structure that is given is the one from which it began. The new cell is 1.3% larger, and its gap on the k-mesh is 2.23 eV.", "The Born charges, as means over directions and each element's atoms, are 2.82 for Sr, 3.14 for V and −1.75 for O."]}, "run_times": {"this_property": ["PBEsol+U single point, 3 runs (44 atoms, spin-polarised): from 16 s (20 k-points) to 61 s (72 k-points) on 16 vCPUs (AMD EPYC), summing to 2.0 min.", "PBEsol+U search for the lowest filling of the orbitals (44 atoms, 4 k-points, spin-polarised, light settings): 31 s on 4 vCPUs (AMD EPYC).", "PBEsol+U relaxation (44 atoms, 20 k-points, spin-polarised, 10 steps): 2.5 min on 16 vCPUs (AMD EPYC).", "PBEsol+U single point with band energies, 3 runs (44 atoms, 72 k-points, spin-polarised): from 62 s (bands at 10 k-points) to 2.9 min (bands at 70 k-points) on 16 vCPUs, summing to 5.3 min.", "PBEsol+U DFPT Γ-point phonons, permittivity and Born charges with their ground state (44 atoms, 24 k-points, 96-point k-mesh for the field's response in a reduced basis, spin-polarised): 1.7 h on 32 vCPUs (Intel Xeon).", "Together these used 58 vCPU-hours."]}}